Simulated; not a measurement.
{"series": "Monolayers with Au on the site of a cation", "what_changes": "the host", "about": "These values are gathered from the members' own records, and the series may have further members that aren't given here. A pair of members is compared in the methods that have both. The methods disagree on it if two put it in opposite orders, each by more than any stated margin, and it's otherwise too close to tell if one is within that margin. Signs are counted likewise. A percentage is null where the mean size is within the margin. Agreement between methods doesn't show that they're right.", "quantities": [{"quantity": "the neutral defect's formation energy, with every element from its own phase, in eV", "methods_and_checks": ["Plane-wave DFT, of single defects or pairs in free-standing monolayers, in cells of 72 to 252 sites at Γ, with no spin–orbit coupling. Each charge's lowest shape and spin was searched for, and charged cells are corrected to a lone defect. HSE06, r²SCAN+rVV10 and rev-vdW-DF2 are relaxed on their own lattices. The screened hybrid, whose exact exchange follows the sheet's screening, is a single point on HSE06's structure. X_Y is X on a site of Y, v a vacancy, ad an adatom and i an interstitial. The levels missed their lab check, by about 15% of the gap against 12 that were measured on substrates, and ordered those no better than chance. HSE06's type of doping was right in 24 of 26 cases. No formation energy was checked against a measurement."], "members": [{"member": "Au_Mo in MoS₂", "note": "At the charge 0, r²SCAN+rVV10 has another shape or spin than HSE06, and rev-vdW-DF2 starts from that.", "HSE06": 7.59, "r²SCAN+rVV10": 7.09, "rev-vdW-DF2": 6.92}, {"member": "Au_W in WS₂", "HSE06": 7.38, "r²SCAN+rVV10": 6.95, "rev-vdW-DF2": 6.68}, {"member": "Au_W in WSe₂", "HSE06": 5.86, "r²SCAN+rVV10": 5.45, "rev-vdW-DF2": 5.34}, {"member": "Au_Mo in MoSe₂", "HSE06": 5.99, "r²SCAN+rVV10": 5.62, "rev-vdW-DF2": 5.53}, {"member": "Au_Mo in MoTe₂", "HSE06": 3.5, "r²SCAN+rVV10": 3.4, "rev-vdW-DF2": 3.34}, {"member": "Au_B in h-BN", "note": "The defect bends or strains the whole cell, so its energies depend on the cell's size, and a substrate would change them.", "HSE06": 9.97, "r²SCAN+rVV10": 9.9, "rev-vdW-DF2": 9.51}, {"member": "Au_In in InSe", "HSE06": 1.88, "r²SCAN+rVV10": 2.24, "rev-vdW-DF2": 1.82}, {"member": "Au_Hf in HfS₂", "HSE06": 7.12, "r²SCAN+rVV10": 6.97, "rev-vdW-DF2": 6.35}, {"member": "Au_Zr in ZrS₂", "HSE06": 7.19, "r²SCAN+rVV10": 7.06, "rev-vdW-DF2": 6.44}, {"member": "Au_Hf in HfSe₂", "note": "In rev-vdW-DF2 a carrier spreads over the cell, unlike in HSE06.", "HSE06": 5.9, "r²SCAN+rVV10": 5.79, "rev-vdW-DF2": 4.95}, {"member": "Au_Zr in ZrSe₂", "note": "In rev-vdW-DF2 a carrier spreads over the cell, unlike in HSE06.", "HSE06": 6.05, "r²SCAN+rVV10": 5.97, "rev-vdW-DF2": 5.08}, {"member": "Au_Pt in PtSe₂", "note": "Its reservoir is a metal that HSE06 suits poorly.", "HSE06": 2.36, "r²SCAN+rVV10": 1.94, "rev-vdW-DF2": 1.74}, {"member": "Au_Sn in SnS₂", "HSE06": 2.47, "r²SCAN+rVV10": 2.39, "rev-vdW-DF2": 2.02}, {"member": "Au_Pd in PdS₂", "note": "Its reservoir is a metal that HSE06 suits poorly.", "HSE06": 1.79, "r²SCAN+rVV10": 1.47, "rev-vdW-DF2": 1.37}], "agreement": {"margin": 0.1, "all methods": {"on_each_member's_sign": {"agree": 14, "disagree": 0}, "on_each_pair's_order": {"agree": 81, "disagree": 6, "too_close_to_tell": 4}}, "r²SCAN+rVV10 against HSE06": {"on_each_member's_sign": {"agree": 14, "disagree": 0}, "on_each_pair's_order": {"agree": 82, "disagree": 2, "too_close_to_tell": 7}, "mean_difference": -0.201, "mean_absolute_difference_as_percent_of_the_mean_size": 4.7, "mean_absolute_difference_in_changes_between_members_as_percent_of_their_mean_size": 8.5}, "rev-vdW-DF2 against HSE06": {"on_each_member's_sign": {"agree": 14, "disagree": 0}, "on_each_pair's_order": {"agree": 84, "disagree": 1, "too_close_to_tell": 6}, "mean_difference": -0.569, "mean_absolute_difference_as_percent_of_the_mean_size": 10.6, "mean_absolute_difference_in_changes_between_members_as_percent_of_their_mean_size": 10.4}}}, {"quantity": "the (+1/0) level, in eV above the middle of each method's own gap", "methods_and_checks": ["Plane-wave DFT, of single defects or pairs in free-standing monolayers, in cells of 72 to 252 sites at Γ, with no spin–orbit coupling. Each charge's lowest shape and spin was searched for, and charged cells are corrected to a lone defect. HSE06, r²SCAN+rVV10 and rev-vdW-DF2 are relaxed on their own lattices. The screened hybrid, whose exact exchange follows the sheet's screening, is a single point on HSE06's structure. X_Y is X on a site of Y, v a vacancy, ad an adatom and i an interstitial. The levels missed their lab check, by about 15% of the gap against 12 that were measured on substrates, and ordered those no better than chance. HSE06's type of doping was right in 24 of 26 cases. No formation energy was checked against a measurement."], "members": [{"member": "Au_Mo in MoS₂", "note": "HSE06's gap is 2.22 eV. At the charge 0, r²SCAN+rVV10 has another shape or spin than HSE06, and rev-vdW-DF2 starts from that.", "HSE06": -0.49, "screened hybrid": -0.45, "r²SCAN+rVV10": -0.48, "rev-vdW-DF2": -0.44}, {"member": "Au_W in WS₂", "note": "HSE06's gap is 2.36 eV.", "HSE06": -0.62, "screened hybrid": -0.6, "r²SCAN+rVV10": -0.59, "rev-vdW-DF2": -0.59}, {"member": "Au_W in WSe₂", "note": "HSE06's gap is 2.08 eV.", "HSE06": -0.6, "screened hybrid": -0.57, "r²SCAN+rVV10": -0.55, "rev-vdW-DF2": -0.46}, {"member": "Au_Mo in MoSe₂", "note": "HSE06's gap is 1.98 eV.", "HSE06": -0.52, "screened hybrid": -0.48, "r²SCAN+rVV10": -0.48}, {"member": "Au_Mo in MoTe₂", "note": "HSE06's gap is 1.57 eV. At the charge +1, r²SCAN+rVV10 has another shape or spin than HSE06, and rev-vdW-DF2 starts from that.", "HSE06": -0.55, "screened hybrid": -0.48, "r²SCAN+rVV10": -0.47, "rev-vdW-DF2": -0.54}, {"member": "Au_B in h-BN", "note": "HSE06's gap is 5.67 eV.", "HSE06": -3.1, "screened hybrid": -3.02, "r²SCAN+rVV10": -3.09, "rev-vdW-DF2": -2.66}, {"member": "Au_In in InSe", "note": "HSE06's gap is 2.27 eV.", "HSE06": -1.16, "screened hybrid": -1.16, "r²SCAN+rVV10": -1.12, "rev-vdW-DF2": -0.89}, {"member": "Au_Hf in HfS₂", "note": "HSE06's gap is 2.18 eV.", "HSE06": -0.46, "screened hybrid": -0.5, "r²SCAN+rVV10": -0.47, "rev-vdW-DF2": -0.43}, {"member": "Au_Zr in ZrS₂", "note": "HSE06's gap is 2.05 eV. In HSE06 the charge 0 is never the lowest (negative U).", "screened hybrid": -0.34, "r²SCAN+rVV10": -0.31, "rev-vdW-DF2": -0.29}, {"member": "Au_Hf in HfSe₂", "note": "HSE06's gap is 1.36 eV. In rev-vdW-DF2 a carrier spreads over the cell, unlike in HSE06.", "HSE06": -0.51, "screened hybrid": -0.54, "r²SCAN+rVV10": -0.5, "rev-vdW-DF2": -0.66}, {"member": "Au_Zr in ZrSe₂", "note": "HSE06's gap is 1.21 eV. In rev-vdW-DF2 a carrier spreads over the cell, unlike in HSE06. At the charge +1, r²SCAN+rVV10 has another shape or spin than HSE06, and rev-vdW-DF2 starts from that. In HSE06 the charge 0 is never the lowest (negative U).", "HSE06": -0.33, "screened hybrid": -0.52, "r²SCAN+rVV10": -0.35, "rev-vdW-DF2": -0.57}, {"member": "Au_Pt in PtSe₂", "note": "HSE06's gap is 1.98 eV.", "HSE06": -0.47, "screened hybrid": -0.41, "r²SCAN+rVV10": -0.41, "rev-vdW-DF2": -0.34}, {"member": "Au_Sn in SnS₂", "note": "HSE06's gap is 2.52 eV.", "HSE06": -0.21, "screened hybrid": -0.25, "r²SCAN+rVV10": -0.2, "rev-vdW-DF2": -0.08}, {"member": "Au_Pd in PdS₂", "note": "HSE06's gap is 2.19 eV.", "HSE06": -0.27, "screened hybrid": -0.24, "r²SCAN+rVV10": -0.26, "rev-vdW-DF2": -0.26}]}, {"quantity": "the (0/-1) level, in eV above the middle of each method's own gap", "methods_and_checks": ["Plane-wave DFT, of single defects or pairs in free-standing monolayers, in cells of 72 to 252 sites at Γ, with no spin–orbit coupling. Each charge's lowest shape and spin was searched for, and charged cells are corrected to a lone defect. HSE06, r²SCAN+rVV10 and rev-vdW-DF2 are relaxed on their own lattices. The screened hybrid, whose exact exchange follows the sheet's screening, is a single point on HSE06's structure. X_Y is X on a site of Y, v a vacancy, ad an adatom and i an interstitial. The levels missed their lab check, by about 15% of the gap against 12 that were measured on substrates, and ordered those no better than chance. HSE06's type of doping was right in 24 of 26 cases. No formation energy was checked against a measurement."], "members": [{"member": "Au_Mo in MoS₂", "note": "HSE06's gap is 2.22 eV. At the charge 0, r²SCAN+rVV10 has another shape or spin than HSE06, and rev-vdW-DF2 starts from that.", "HSE06": 0.44, "screened hybrid": 0.46, "r²SCAN+rVV10": 0.42, "rev-vdW-DF2": 0.42}, {"member": "Au_W in WS₂", "note": "HSE06's gap is 2.36 eV.", "screened hybrid": 0.41, "r²SCAN+rVV10": 0.38, "rev-vdW-DF2": 0.29}, {"member": "Au_W in WSe₂", "note": "HSE06's gap is 2.08 eV.", "HSE06": 0.32, "screened hybrid": 0.34, "r²SCAN+rVV10": 0.31, "rev-vdW-DF2": 0.2}, {"member": "Au_Mo in MoSe₂", "note": "HSE06's gap is 1.98 eV.", "HSE06": 0.29, "screened hybrid": 0.34, "r²SCAN+rVV10": 0.33}, {"member": "Au_Mo in MoTe₂", "note": "HSE06's gap is 1.57 eV. At the charge -1, r²SCAN+rVV10 has another shape or spin than HSE06, and rev-vdW-DF2 starts from that.", "HSE06": 0.2, "screened hybrid": 0.29, "r²SCAN+rVV10": 0.25}, {"member": "Au_B in h-BN", "note": "HSE06's gap is 5.67 eV.", "HSE06": 0.6, "screened hybrid": 0.83, "r²SCAN+rVV10": 0.4, "rev-vdW-DF2": 0.48}, {"member": "Au_In in InSe", "note": "HSE06's gap is 2.27 eV.", "HSE06": 0.56, "screened hybrid": 0.43, "r²SCAN+rVV10": 0.32, "rev-vdW-DF2": 0.51}, {"member": "Au_Hf in HfS₂", "note": "HSE06's gap is 2.18 eV.", "HSE06": -0.36, "screened hybrid": -0.35, "r²SCAN+rVV10": -0.27, "rev-vdW-DF2": -0.28}, {"member": "Au_Zr in ZrS₂", "note": "HSE06's gap is 2.05 eV. In HSE06 the charge 0 is never the lowest (negative U).", "screened hybrid": -0.37, "r²SCAN+rVV10": -0.29, "rev-vdW-DF2": -0.29}, {"member": "Au_Hf in HfSe₂", "note": "HSE06's gap is 1.36 eV. In rev-vdW-DF2 a carrier spreads over the cell, unlike in HSE06.", "HSE06": -0.38, "screened hybrid": -0.38, "rev-vdW-DF2": -0.11}, {"member": "Au_Zr in ZrSe₂", "note": "HSE06's gap is 1.21 eV. In rev-vdW-DF2 a carrier spreads over the cell, unlike in HSE06. In HSE06 the charge 0 is never the lowest (negative U).", "HSE06": -0.4, "screened hybrid": -0.38, "rev-vdW-DF2": -0.09}, {"member": "Au_Pt in PtSe₂", "note": "HSE06's gap is 1.98 eV.", "HSE06": 0.36, "screened hybrid": 0.47, "r²SCAN+rVV10": 0.47, "rev-vdW-DF2": 0.46}, {"member": "Au_Sn in SnS₂", "note": "HSE06's gap is 2.52 eV.", "screened hybrid": 0.44, "r²SCAN+rVV10": 0.53, "rev-vdW-DF2": 0.56}, {"member": "Au_Pd in PdS₂", "note": "HSE06's gap is 2.19 eV.", "HSE06": 1.12, "screened hybrid": 1.13, "r²SCAN+rVV10": 1.05, "rev-vdW-DF2": 0.97}]}]}